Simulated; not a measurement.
{"formula": "Cr2Ti7O17", "space_group": "P-1", "property": "band gap", "method": {"name": "HSE06, without phonons or spin–orbit coupling", "program": "dft", "known_error": "In our tests on 44 magnetic insulators of 3d metals, HSE06 missed the measured gap, mostly an edge of absorption, by 0.7 eV on average, and was usually too wide."}, "notes": ["Whether the gap is direct is judged in the zone of the magnetic cell, which is twice as large as the crystal's primitive cell and folds its bands.", "Excitations within a partly filled d shell can absorb light far below this gap.", "The remaining notes are on the crystal's structure and ground state.", "r²SCAN+U can choose the wrong magnetic order, or give one to a crystal that really has none."], "values": {"band_gap_eV": 2.79, "gap_type": "indirect", "least_direct_gap_eV": 2.84, "sizes_of_the_largest_moments_within_atomic_spheres_μB": {"Cr": 2.4}}, "structure": {"cell": {"a": 5.464, "b": 7.157, "c": 14.658, "alpha": 96.88, "beta": 89.57, "gamma": 108.53}, "sites": [["Cr", "2i", 0.3108, 0.3147, 0.5353], ["Cr", "2i", 0.3227, 0.8136, 0.5368], ["Ti", "1a", 0, 0, 0], ["Ti", "1c", 0, 0.5, 0], ["Ti", "2i", 0.1716, 0.3965, 0.7661], ["Ti", "2i", 0.1719, 0.9017, 0.7673], ["Ti", "2i", 0.2364, 0.4092, 0.3511], ["Ti", "2i", 0.2478, 0.9139, 0.3431], ["Ti", "2i", 0.4157, 0.3009, 0.1182], ["Ti", "2i", 0.4173, 0.7983, 0.1143], ["O", "2i", 0.0411, 0.327, 0.4541], ["O", "2i", 0.0496, 0.6152, 0.7272], ["O", "2i", 0.0588, 0.1352, 0.125], ["O", "2i", 0.1053, 0.2619, 0.6432], ["O", "2i", 0.1239, 0.7864, 0.0375], ["O", "2i", 0.1362, 0.1142, 0.3056], ["O", "2i", 0.195, 0.7618, 0.224], ["O", "2i", 0.2274, 0.5352, 0.8928], ["O", "2i", 0.2863, 0.1864, 0.8072], ["O", "2i", 0.2917, 0.0384, 0.476], ["O", "2i", 0.2926, 0.5136, 0.0791], ["O", "2i", 0.3537, 0.6891, 0.4044], ["O", "2i", 0.3577, 0.1671, 0.9913], ["O", "2i", 0.3867, 0.9506, 0.6614], ["O", "2i", 0.4617, 0.914, 0.8458], ["O", "2i", 0.4625, 0.6057, 0.5726], ["O", "2i", 0.4755, 0.4406, 0.2434]], "relaxed_in": "r²SCAN+U (U = 1 eV on Cr and 1.4 eV on Ti)", "starting_structure": "a calculated one from the Open Quantum Materials Database"}, "ground_state": {"method": "r²SCAN+U", "program": "dft", "energy_above_hull_meV_per_atom": 23, "band_gap_eV": 1.69, "magnetic_order": "antiferromagnetic"}, "run_times": {"this_property": ["HSE06 single point with band energies (104 atoms, 6 k-points, bands at 3 k-points, spin-polarised): 3.4 min on 32 vCPUs (Intel Xeon)."]}}